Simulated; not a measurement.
{"formula": "CeSn3", "space_group": "Pm-3m", "property": "surface energy and work function", "of": {"face": "(1 1 0)", "termination": "half a plane of CeSn, with 2 Sn at 1.68 Å beneath it as cut"}, "method": {"name": "r²SCAN on a slab", "program": "dft", "known_error": "In our r²SCAN tests on four faces of Fe and Ni, work functions were 0.25 to 1.0 eV too low, and Fe's mean surface energy matched measurement; other magnets' are untested."}, "notes": ["The slab was started in the crystal's magnetic order, and no other was tried at the face.", "Its f electrons can settle in other orbitals than the crystal's, which isn't checked directly. In our tests that moved a metal's surface energy by about 0.1 J/m², and made an oxide's far too high.", "The surface stress is rough: in our test on one face of a metal, it went from 0.8 to 1.9 N/m with the mesh and the thickness.", "The moments are sizes, for each element's outermost atoms, however deep those lie. Each is within a sphere whose radius is about 0.4 of its atom's shortest bond, so a change in that bond at the face changes the value by that alone.", "The cut leaves half of one plane on each side, and a face that ends in a whole plane can have very different values.", "The cut breaks 19.0 Ce–Sn (3.34 to 3.36 Å) and 19.0 Sn–Sn (3.34 to 3.36 Å) bonds per nm², for the two new faces together.", "The slab is bare and stoichiometric. A learned potential (PET-OMat) chose its cut and starting positions, from which r²SCAN relaxed it. A reconstruction may have been missed, and no other thickness was tried.", "The values leave out spin–orbit coupling.", "The remaining notes are on the crystal's structure and ground state.", "r²SCAN leaves the 4f electron of trivalent Ce at the Fermi level, which can make an insulator a metal. A partly filled 4f shell has several states in r²SCAN, and a calculation can end in one that is up to 0.1 eV per atom above the lowest.", "r²SCAN can give a metal moments that are too large, or that the real one lacks, and can choose the wrong order."], "caution": "Some of these results are doubtful; see the notes after them.", "values": {"surface_energy_J_per_m2": 0.74, "work_function_eV": 3.48, "tensile_surface_stress_averaged_over_directions_N_per_m": 0.9, "outer_atoms_move_out_from_slab_middle_A": {"Ce": -0.31, "Sn": -0.2}, "moment_within_spheres_of_topmost_atoms_μB": {"Ce": 1.09}, "their_moment_within_spheres_in_the_crystal_μB": {"Ce": 0.94}}, "structure": {"cell": {"a": 4.737}, "sites": [["Ce", "1a", 0, 0, 0], ["Sn", "3c", 0, 0.5, 0.5]], "relaxed_in": "r²SCAN", "starting_structure": "a measured one from the Crystallography Open Database", "slab": {"atoms": 32, "thickness_A": 13.5, "surface_cell": {"a": 6.73, "b": 9.4, "gamma": 90.0}}}, "ground_state": {"method": "r²SCAN", "program": "dft", "energy_above_hull_meV_per_atom": 0, "magnetic_order": "ferromagnetic", "kind_of_order_is_decided_in_this_method": false}, "notes_on_the_results": {"notes": ["Those differ slightly, which adds to the error of any difference between the runs, and can by itself fail a check.", "Another cut of this face gives 0.72 J/m², as the mean of its two sides.", "Another cut of this face gives 0.71 J/m².", "The remaining notes are on the crystal's structure and ground state.", "The magnetic order is undecided, since the lowest states are too close to rank with confidence.", "A distortion to a lower symmetry strains the crystal by up to 0.8%, which is averaged out in the structure that is given.", "Spin–orbit coupling takes the ground state's density of states at the Fermi level from 0.76 to 0.31 per eV per atom. So large a change may come from a sharp peak, and is then unreliable."]}, "run_times": {"this_property": ["The learned potential PET-OMat, first guess at the structure, which DFT may not use (8 atoms): 10 s on 4 vCPUs (AMD EPYC).", "The learned potential PET-OMat, screening and relaxations of candidate slabs, 3 runs (at most 96 atoms): from 25 s (1 face) to 66 s (9 faces) on 16 vCPUs, summing to 2.1 min.", "r²SCAN relaxation in a fixed cell, 5 runs (spin-polarised, cell with vacuum): from 8.7 min (16 atoms, 48 k-points, 4 steps) to 33 min (32 atoms, 24 k-points, 4 steps) on 16 vCPUs (AMD EPYC), summing to 98 min.", "r²SCAN single point, 5 runs (spin-polarised): from 8.7 min (16 atoms, 540 k-points) to 31 min (32 atoms, 54 k-points, cell with vacuum) on 16 vCPUs, summing to 76 min.", "r²SCAN single point (8 atoms, 1,080 k-points, spin-polarised): 31 min on 4 vCPUs (Intel Xeon Platinum 8175M).", "r²SCAN single point (32 atoms, 54 k-points, spin-polarised, cell with vacuum): 61 s on one H100 GPU.", "r²SCAN relaxation in a fixed cell (24 atoms, 36 k-points, spin-polarised, cell with vacuum, 5 steps): 7.2 min on 4 vCPUs (Intel Xeon Platinum 8259CL).", "r²SCAN single point, 2 runs (spin-polarised): 2.3 min (8 atoms, 1,134 k-points) and 6.6 min (24 atoms, 81 k-points, cell with vacuum) on 4 vCPUs (Intel Xeon).", "r²SCAN single point (8 atoms, 1,080 k-points, spin-polarised): 43 s on 16 vCPUs (AMD EPYC).", "Together these used 50 vCPU-hours and 61 s of an H100.", "These runs were for 6 cuts of its faces together."]}}